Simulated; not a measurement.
{"formula": "NaTiVS4", "space_group": "Cm", "property": "lattice thermal conductivity", "of": {"temperature_K": 300}, "method": {"name": "the phonons' Boltzmann equation with three-phonon, four-phonon and isotope scattering but none by spins, and wave-like tunnelling between branches, on forces from r²SCAN", "program": "The DFT code, phono3py 4.13 and FourPhonon 1.3, with our own scripts for the force constants", "known_error": "In our tests near 300 K, some in PBEsol, crystals that were too anharmonic for this method or had imaginary modes came out at 0.3 to 4 times the measured value."}, "notes": ["The crystal is taken as perfectly ordered, and any mixing of its elements on one kind of site, as in a solid solution, would usually lower the conductivity, and greatly if their masses differ widely.", "The forces are those of the antiferromagnetic state that was calculated, at 0 K. Heat that the spins carry is left out, and so is their scattering of phonons. That scattering would lower the lattice's part, above all where the spins are disordered. In our test at 300 K, MnF₂, MnO and MnTe, and NiO and Fe₂O₃ with a U, came out at 0.7 to 1.4 times their measured conductivities, but Cr₂O₃ at 3.4 times.", "An element's sites are numbered in the order in which the structure lists them.", "Wavevectors q are in the reciprocal axes of the conventional cell.", "The remaining notes are on the crystal's structure and ground state.", "r²SCAN can choose the wrong magnetic order, or give one to a crystal that really has none."], "caution": "Some of these results are doubtful; see the notes after them.", "structure": {"cell": {"a": 13.978, "b": 3.451, "c": 5.938, "beta": 97.57}, "sites": [["Na", "2a", 0, 0, 0], ["Ti", "2a", 0.2491, 0, 0.4098], ["V", "2a", 0.7486, 0, 0.8874], ["S", "2a", 0.1455, 0, 0.6972], ["S", "2a", 0.3476, 0, 0.0881], ["S", "2a", 0.6497, 0, 0.1989], ["S", "2a", 0.8522, 0, 0.5882]], "relaxed_in": "r²SCAN", "starting_structure": "a calculated one from the Materials Project"}, "values": {"conductivity_W_per_m_K": null}, "ground_state": {"method": "r²SCAN", "program": "dft", "energy_above_hull_meV_per_atom": 0, "magnetic_order": "antiferromagnetic"}, "notes_on_the_results": {"notes": ["The conductivity isn't settled, since at 300 K the calculated widths of its phonons are on average 8.7% of their frequencies, and we trust this perturbation theory only up to 8%. The fitted force constants give no imaginary phonon.", "The solution itself came to 1.72 W/(m K), as a mean over directions. That and the figures below may be far off, and count as no values. In our tests, crystals that were too anharmonic mostly came out at 0.4 to 0.9 times their measured conductivities, but CuI at 4 times. The force constants were fitted to the forces in 100 randomly displaced supercells, without the long-range forces of Born charges, for which the crystal's gap in r²SCAN is too narrow.", "By direction, the solution came to 0.68 W/(m K) along a, 2.71 along b and 1.81 along c, and its principal values are 0.65, 1.81 and 2.71. The lowest lies 1° from the normal to b and c.", "The heat capacity is 1.85 MJ/(m³ K). In displacements as large as classical thermal motion's, the cubic forces are 20% of the harmonic ones. The strongest bonds set that figure, which says little of a loosely held atom. Over all the modes, most of which carry little heat, the phonons' widths are on average 8.7% of their frequencies. Four-phonon collisions make 14% of the scattering of those that carry the heat.", "Half of the heat is carried by phonons below 51 cm⁻¹, and nine tenths below 156, in a spectrum that reaches 407. Half is carried by free paths of over 12 nm, in modes that hold 0.93% of the heat capacity. Half is carried by phonons that are faster than 3.4 km/s, and half by those that live longer than 3.4 ps. These medians follow whichever modes still carry the heat, so more scattering can raise them. Those figures are of the mean over directions. In the worst one, half of the heat is carried by modes that hold 0.14% of the heat capacity, and the carriers' velocities have a median component that way of 2.0 km/s, and their lifetimes a median of 5.2 ps. In the best, those are 0.97%, 3.0 km/s and 2.6 ps.", "By frequency, in steps of 25 cm⁻¹ from zero, the shares of the heat are 13, 34, 24, 11, 5, 3, 2, 2 and 2%, with 4% above 225. By branch, counted from the lowest at each wavevector, the first 6 carry 25, 25, 30, 4, 3 and 2%, and the other 15 together 12%.", "These are the 8 modes with the largest shares of the heat on this mesh of 1,530 wavevectors, each with its number of equivalent wavevectors, its frequency, speed and lifetime, and their joint share: branch 3 at q = (0, 0, 1/9), ×2, 38 cm⁻¹, 5.9 km/s, 18 ps, 3.6%; branch 3 at q = (1/5, 0, −1/9), ×2, 39 cm⁻¹, 5.7 km/s, 14 ps, 2.2%; branch 3 at q = (0, 1/17, 0), ×2, 37 cm⁻¹, 5.8 km/s, 13 ps, 2.2%; branch 3 at q = (0, 1/17, 1/9), ×4, 51 cm⁻¹, 5.6 km/s, 7.3 ps, 2.1%; branch 3 at q = (1/5, 1/17, 0), ×4, 39 cm⁻¹, 5.4 km/s, 8.4 ps, 2.1%; branch 2 at q = (0, 1/17, 0), ×2, 19 cm⁻¹, 3.7 km/s, 27 ps, 1.9%; branch 3 at q = (1/5, 1/17, −1/9), ×4, 51 cm⁻¹, 5.4 km/s, 7.4 ps, 1.8%; branch 2 at q = (0, 1/17, 1/9), ×4, 33 cm⁻¹, 3.5 km/s, 13 ps, 1.5%. The modes nearest Γ also stand for the longer waves that the mesh misses, so their shares, and those of the lowest frequencies, depend on the mesh.", "It would be 17% higher without four-phonon scattering, the same with one isotope of each element, and 1% lower by relaxation times, which treat every collision as resisting the flow. Tunnelling between modes gives 18% of it, or 0.31 W/(m K), which is left out of the shares of the heat above. Our own correction for the longest sound waves, which phono3py's mesh samples poorly, gives 10% of the conductivity. In grains of 100 nm, whose walls scatter every phonon, it is 1.47 W/(m K), or 85% as much. That includes 0.31 W/(m K) of tunnelling, which was calculated again with the walls' scattering added to the modes' widths. Of the heat in those grains, tunnelling aside, half is carried below 57 cm⁻¹ and nine tenths below 174, and the lowest three branches carry 75%. With tunnelling, the conductivity within such a grain is 0.56 W/(m K) along a, 2.37 along b and 1.48 along c. Tunnelling isn't calculated again for the mean values without four-phonon scattering and with one isotope of each element, but is held at 0.31 W/(m K).", "By the fitted force constants, the lowest optical mode at Γ is 67 cm⁻¹, moving the atoms mostly along b, with 78% of its kinetic energy on Ti; and the lowest mode of the waves that double the cell, at the zone-boundary point q = (1, 0, 0), is 22 cm⁻¹, moving the atoms mostly along c, with 56% of its kinetic energy on S (14% on S2 and 14% on S3), 26% on V and 17% on Ti. Under 40 cm⁻¹ the fit can be off by tens of cm⁻¹, and can hide a weak instability. A mode can be low because its atoms are heavy, so these shares needn't show which atom is held most loosely.", "At 300 K its phonons are strongly damped. Heat then also shifts their frequencies, which is left out, and can change the value by a third or more.", "A separate calculation of its harmonic spectrum, by frozen waves, found no imaginary mode at its own wavevectors.", "The remaining notes are on the crystal's structure and ground state.", "Calculated moments can open a gap as narrow as this crystal's in one that is really a metal, as r²SCAN's do in TaSe₂, though a real gap may also be wider."]}, "run_times": {"this_property": ["Drawing of randomly displaced supercells: 1 s on 4 vCPUs (Intel Xeon).", "r²SCAN single point, 104 runs (spin-polarised): from 36 s (42 atoms, 28 k-points) to 5.9 min (70 atoms, 18 k-points) on 16 vCPUs, summing to 3.9 h.", "phono3py and FourPhonon, phonon Boltzmann transport with three-phonon scattering and randomly sampled four-phonon processes, after a fit of force constants to given forces (7 atoms, 1,530 three-phonon q-points): 5.3 min on 16 vCPUs (AMD EPYC).", "Together these used 64 vCPU-hours."]}}